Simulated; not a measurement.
{"formula": "AgAlCr4Se8", "space_group": "F-43m", "property": "infrared spectrum", "method": {"name": "r²SCAN, from the harmonic vibrations at Γ and the Born charges, with those charges from Berry phases, and with the electronic permittivity in HSE06", "program": "dft", "known_error": "In our tests of r²SCAN on 200 measured infrared and Raman lines of 41 crystals, half of the frequencies were within 1.6% and nine in ten within 7%, soft ones worst, but no intensity was compared with a measurement; none of those tests was on a magnet."}, "notes": ["By symmetry, the optical modes are 3A1 + 3E, seen in Raman spectra alone; 7T2, seen in both Raman and infrared spectra; and 3T1, seen in neither.", "Only a few kinds of bond are examined in naming a mode's motion, so it may also stretch others.", "The lines are at their harmonic, transverse frequencies. Stability away from Γ wasn't calculated. Intensities are areas, averaged over directions and for a mole of the formula as it's written. A relative one has the largest as 100, and is null where symmetry forbids the line. Only the main shares of the kinetic energy are given.", "The remaining notes are on the crystal's structure and ground state.", "r²SCAN can choose the wrong magnetic order, or give one to a crystal that really has none."], "caution": "The crystal's structure or ground state is in some doubt; see the notes after the results.", "values": {"infrared_active_lines": 7, "strongest_line_cm-1": 321, "its_intensity_km_per_mol": 1219, "total_intensity_km_per_mol": 2735, "highest_polar_longitudinal_frequency_cm-1": 336, "lines": [{"frequency_cm-1": 79, "symmetry": "T2", "relative_intensity": 2, "raman_active": true, "kinetic_energy": "Ag 65%, Se 29%"}, {"frequency_cm-1": 92, "symmetry": "T1", "relative_intensity": null, "raman_active": false, "kinetic_energy": "Se 71%, Cr 29%"}, {"frequency_cm-1": 120, "symmetry": "T2", "relative_intensity": 1, "raman_active": true, "kinetic_energy": "Se 76%"}, {"frequency_cm-1": 134, "symmetry": "T1", "relative_intensity": null, "raman_active": false, "kinetic_energy": "Se 99%"}, {"frequency_cm-1": 143, "symmetry": "E", "relative_intensity": null, "raman_active": true, "kinetic_energy": "Se 98%"}, {"frequency_cm-1": 145, "symmetry": "E", "relative_intensity": null, "raman_active": true, "kinetic_energy": "Se 73%, Cr 27%"}, {"frequency_cm-1": 163, "symmetry": "T2", "relative_intensity": 5, "raman_active": true, "kinetic_energy": "Se 85%"}, {"frequency_cm-1": 199, "symmetry": "T2", "relative_intensity": 0, "raman_active": true, "kinetic_energy": "Se 75%"}, {"frequency_cm-1": 206, "symmetry": "A1", "relative_intensity": null, "raman_active": true, "kinetic_energy": "Se 94%"}, {"frequency_cm-1": 230, "symmetry": "A1", "relative_intensity": null, "raman_active": true, "kinetic_energy": "Se 93%"}, {"frequency_cm-1": 236, "symmetry": "E", "relative_intensity": null, "raman_active": true, "kinetic_energy": "Cr 72%, Se 28%", "motion": "stretches Cr–Se"}, {"frequency_cm-1": 241, "symmetry": "T1", "relative_intensity": null, "raman_active": false, "kinetic_energy": "Cr 69%, Se 31%", "motion": "stretches Cr–Se"}, {"frequency_cm-1": 260, "symmetry": "T2", "relative_intensity": 68, "raman_active": true, "kinetic_energy": "Cr 71%, Se 27%", "motion": "stretches Cr–Se"}, {"frequency_cm-1": 283, "symmetry": "T2", "relative_intensity": 47, "raman_active": true, "kinetic_energy": "Cr 61%, Se 32%", "motion": "stretches Cr–Se"}, {"frequency_cm-1": 297, "symmetry": "A1", "relative_intensity": null, "raman_active": true, "kinetic_energy": "Cr 87%", "motion": "stretches Cr–Se"}, {"frequency_cm-1": 321, "symmetry": "T2", "relative_intensity": 100, "raman_active": true, "kinetic_energy": "Al 74%", "motion": "stretches Al–Se"}]}, "structure": {"cell": {"a": 10.638}, "sites": [["Ag", "4a", 0, 0, 0], ["Al", "4c", 0.25, 0.25, 0.25], ["Cr", "16e", 0.6285, 0.6285, 0.6285], ["Se", "16e", 0.3825, 0.3825, 0.3825], ["Se", "16e", 0.8615, 0.8615, 0.8615]], "relaxed_in": "r²SCAN", "starting_structure": "a calculated one, made by putting other elements into a structure from the Materials Project or the Crystallography Open Database and relaxing it with the learned potential PET-OMat"}, "ground_state": {"method": "r²SCAN", "program": "dft", "energy_above_hull_meV_per_atom": 0, "magnetic_order": "ferromagnetic"}, "notes_on_the_results": {"notes": ["The DFT code puts the error of ε∞ from its k-points at 0.13, or 1.4% of its mean, which is within the 5% that we allow. In our tests HSE06's electronic permittivity was 5% below the measured one in MnO, and 7 to 25% below PBEsol+U's in four oxides.", "The Born charges, as means over directions and each element's atoms, are 0.92 for Ag, 2.90 for Al, 2.01 for Cr and −1.48 for Se. A line's dipole needn't follow from the mean Born charges, since their principal values run from 1.46 to 3.12 for Cr and from −2.50 to −0.67 for Se. A flat surface's strongest phonon polariton, at which the permittivity is −1, lies at 334 cm⁻¹.", "The remaining notes are on the crystal's structure and ground state.", "Without a U, the gap in r²SCAN of a compound with moments on an open d shell can be several times too narrow."]}, "run_times": {"this_property": ["r²SCAN finite-difference Γ-point phonons with their ground state (14 atoms, 4×4×4 k-mesh, spin-polarised): 9 s on one H100 GPU.", "r²SCAN single point with Berry-phase polarisation, 6 runs (14 atoms, 5×5×5 k-mesh, spin-polarised): 27 s to 2.0 min each on 4 vCPUs, summing to 8.1 min.", "r²SCAN single point with Berry-phase polarisation, 3 runs (14 atoms, 5×5×5 k-mesh, spin-polarised): 15 to 41 s each on 16 vCPUs, summing to 75 s.", "HSE06 single point (14 atoms, 3×3×3 k-mesh, spin-polarised): 30 s on 16 vCPUs (Intel Xeon 6975P-C).", "HSE06 DFPT permittivity and Born charges with their ground state (14 atoms, 3×3×3 k-mesh, 6×6×6 k-mesh for the field's response in a reduced basis, 2×2×2 k-mesh for the exact exchange in that response, spin-polarised): 21 min on 32 vCPUs (Intel Xeon).", "Together these used 12 vCPU-hours and 9 s of an H100."]}}